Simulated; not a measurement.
{"formula": "La6Ag2ON", "space_group": "P2_1/c", "property": "Bader charges", "method": {"name": "r²SCAN+rVV10, with Bader's analysis of the density", "program": "our DFT code", "known_error": "In our tests on over 100 crystals, our DFT code's and VASP's mean charges of an element differed by 0.01 e in the median, and by about 0.3 e at most, in perchlorates, where our DFT code's match a calculation with all the electrons."}, "notes": ["A Bader charge is not an oxidation state: in a salt it's usually smaller, and in an alloy it also counts how the atoms share the space.", "Our own script averages the atoms' charges, and gives any maximum of the density on a bond between two like atoms of a non-metal or metalloid to those atoms.", "Electrons between the atoms, as in an electride, count as an atom's unless the density has a maximum there."], "values": {"mean_charges_e": {"La": 1.18, "Ag": -1.9, "O": -1.46, "N": -1.84}, "mean_basin_volumes_Å3": {"La": 25.8, "Ag": 36.0, "O": 13.7, "N": 15.1}}, "structure": {"cell": {"a": 6.977, "b": 7.268, "c": 12.25, "beta": 124.63}, "sites": [["La", "4e", 0.1717, 0.2179, 0.4562], ["La", "4e", 0.246, 0.7217, 0.4573], ["La", "4e", 0.3457, 0.0189, 0.2529], ["Ag", "4e", 0.2237, 0.0428, 0.7497], ["O", "2a", 0, 0, 0], ["N", "2d", 0.5, 0, 0.5]], "relaxed_in": "r²SCAN+rVV10", "starting_structure": "a calculated one from the Alexandria database"}, "ground_state": {"method": "r²SCAN+rVV10", "program": "our DFT code", "energy_above_hull_meV_per_atom": 13, "magnetic_order": "none"}, "run_times": {"this_property": ["Our DFT code, r²SCAN+rVV10 single point with Bader charges (20 atoms, 200 k-points): 30 s on 16 vCPUs (AMD EPYC)."]}}